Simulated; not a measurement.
{"material": "NiGa on AlGaAs₂(001)", "family": "semiconductors under one contact", "design": {"semiconductor": "AlGaAs2", "face": "(001)", "contact": "NiGa"}, "name": "NiGa on AlGaAs₂(001)", "semiconductor": "AlGaAs2", "semiconductor_face": "(001)", "contact": "NiGa", "contact_structure": "CsCl type", "contact_space_group": "Pm-3m", "spin": "none, so any magnetic order is left out", "terminating_element": null, "segregated_element": null, "method": "Periodic cells of alternating semiconductor and contact, each with two interfaces and its own orientation of the contact, which takes the strain. The learned potential PET-MAD chose each cell's endings and arrangement. Our DFT code then relaxed all but the semiconductor's middle in r²SCAN (PAW, 480 eV). A barrier joins r²SCAN's Fermi level to the bulk's HSE06 band edges through the electrostatic potential in that middle, with spin–orbit coupling in the valence edge. It and the interface energy are means of the cell's two interfaces. The interface energy is against the bulk semiconductor and the strained contact, whose strain energy is the learned potential's, at the chemical potentials given, which are in the middle of any range that is left free, and against the pure element for any added atoms. That with no reservoir has each cell at the potentials that favour it least, of those that the two crystals allow with the difference between the two mixed elements held as given. A relaxation has settled once its forces are under 0.12 eV/Å and the next step promises under 0.03 eV, or once they are under 0.35 eV/Å and two steps have gained under 0.03 eV.", "check_against_measurements": {"summary": "The calculated electron barriers were compared with 84 published values, for cleanly laid metals and a few silicides on 16 semiconductors, and their difference between two semiconductors under one contact was 0.42 eV off (root mean square), or 0.38 eV without two partly finished cases. Diamond, SiC, GaN and ZnO were then set aside, as their barriers had been 0.6 to 1.2 eV off in separate checks of changing the contact, and on the other eleven it was 0.30 eV off, against 0.58 eV for predicting none, with barriers that were 0.16 eV too low on average, and nearly 0.4 eV on ZnS, ZnTe and CdTe. The difference between two contacts on one III–V crystal was worse than predicting none, and so was that between two nitrides or other such compounds on Si or Ge. On Ge, counting a later comparison, six of the seven contacts that were calculated under 0.35 eV measure 0.49 to 0.60. The ordered alloys, InAs, GaSb, AlSb, AlP, BP, BAs, BeTe, CdSe, the polar faces of CdS, compound contacts on any of these but Si and Ge, hole barriers, interface energies and the effect of changing the face are unchecked.", "properties": {"electron barrier": {"bar": "missed, with an error in a change of 0.42 eV, against a bar of 0.40 and 1.50 for predicting no change, once two partly finished cases are counted", "least_change_taken_as_resolved": "0.45 eV"}}, "failed": {"a barrier's change between two contacts on one III–V crystal": "an error in a change of 0.22 eV, against a bar of 0.40 and 0.17 for predicting no change", "a barrier's change between two nitrides or other such compounds on Si or Ge": "an error in a change of 0.36 eV, against a bar of 0.40 and 0.26 for predicting no change"}}, "notes": ["arsenic's chemical potential is against its layers as r²SCAN relaxed them, which lie much further apart than in grey arsenic", "every interface is clean and at 0 K; the search lets the outer 3 to 4 Å of each crystal mix, which for a reactive metal can take up most or all of the contact, as that may be only 11 Å thick", "the search is short and can miss the lowest arrangement, and the barriers have no image lowering or band bending", "the k-mesh is shifted to leave out the zone's centre, so states at a band's very edge aren't sampled; a negative barrier means that the Fermi level lies in the band, and its size is rough", "VASP supplied the band edges' small steps from the k-mesh to the true extrema, and the spin–orbit shift", "the two mixed elements' chemical potentials differ as the energies of formation of AlAs and GaAs do, or as nearly as the contact allows", "AlGaAs₂ is an ordered crystal, which stands for the alloy with equal parts", "a parent compound's calculated gap is 0.2 to 0.4 eV too narrow, so this crystal's is probably narrower than the real alloy's"], "caution": "Some of these results are doubtful; see the notes after them.", "electron_barrier_eV": 1.03, "hole_barrier_eV": 0.71, "hse06_band_gap_eV": 1.74, "interface_energy_J_per_m2": 1.01, "interface_energy_with_no_reservoir_J_per_m2": 1.19, "values_are": "means over the cells", "cells_without_a_result": 0, "barrier_standard_error_eV": 0.08, "barrier_standard_error_is": "from the 0.14 eV by which such a contact's cells usually scatter", "chemical_potentials_against_the_elements_eV": {"Al": -0.71, "Ga": -0.36, "As": -0.54, "Ni": -0.36}, "cells": [{"contact_face": "(100)", "contact_strains_percent": [-1.4, -1.4], "area_angstrom2": 64.5, "formula": "Al16As36Ga48Ni34", "electron_barrier_eV": 1.05, "hole_barrier_eV": 0.69, "interface_energy_J_per_m2": 0.83, "rough_electron_barriers_at_the_semiconductors_upper_and_lower_faces_from_the_field_in_its_middle_eV": [1.17, 0.93], "k_mesh": [4, 4, 1], "largest_force_eV_per_angstrom": 0.042, "relaxation_settled": true, "thickest_mixed_layer_angstrom": 0.0, "contact_atoms": 66, "contact_atoms_over_3.6_angstrom_from_the_semiconductors": 48, "structure_from_the_learned_potential": {"lattice_angstrom": [[8.029, 0.0, 0.0], [0.0, 8.029, 0.0], [2.013, 1.998, 36.827]], "species": ["Ni", "Ni", "Ni", "Ni", "Ni", "Ni", "Ni", "Ni", "Ga", "Ga", "Ga", "Ga", "Ga", "Ga", "Ga", "Ga", "Ni", "Ni", "Ni", "Ni", "Ni", "Ni", "As", "As", "As", "As", "Al", "Al", "Al", "Al", "As", "As", "As", "As", "Ga", "Ga", "Ga", "Ga", "As", "As", "As", "As", "Al", "Al", "Al", "Al", "As", "As", "As", "As", "Ga", "Ga", "Ga", "Ga", "As", "As", "As", "As", "Al", "Al", "Al", "Al", "As", "As", "As", "As", "Ga", "Ga", "Ga", "Ga", "As", "As", "As", "As", "Al", "Al", "Al", "Al", "As", "As", "As", "As", "Ga", "Ga", "Ga", "Ga", "As", "As", "As", "As", "Ni", "Ni", "Ni", "Ni", "Ga", "Ga", "Ga", "Ga", "Ga", "Ga", "Ga", "Ga", "Ni", "Ni", "Ni", "Ni", "Ni", "Ni", "Ni", "Ni", "Ga", "Ga", "Ga", "Ga", "Ga", "Ga", "Ga", "Ga", "Ni", "Ni", "Ni", "Ni", "Ni", "Ni", "Ni", "Ni", "Ga", "Ga", "Ga", "Ga", "Ga", "Ga", "Ga", "Ga"], "cartesian_positions_angstrom": [[2.012, 2.007, -15.58], [6.024, 6.022, -15.579], [2.01, 6.022, -15.51], [6.027, 2.007, -15.51], [0.002, 8.029, -15.489], [0.004, 4.016, -15.488], [4.017, 0.0, -15.486], [4.018, 4.015, -15.486], [2.009, 0.048, -14.054], [6.025, 4.062, -14.054], [6.026, 7.983, -14.052], [2.011, 3.969, -14.052], [0.058, 2.008, -13.983], [7.979, 6.023, -13.981], [3.968, 2.008, -13.982], [4.068, 6.023, -13.981], [6.032, 2.013, -12.664], [4.017, 8.029, -12.674], [0.003, 4.014, -12.674], [4.021, 4.015, -12.674], [0.006, 8.03, -12.673], [2.008, 6.028, -12.662], [2.014, 3.969, -11.343], [2.014, 0.055, -11.339], [6.026, 7.984, -11.342], [6.027, 4.069, -11.339], [2.008, 6.026, -9.966], [6.022, 2.012, -9.965], [2.006, 2.014, -9.88], [6.022, 6.029, -9.879], [3.996, 6.026, -8.525], [4.032, 2.011, -8.524], [0.02, 6.026, -8.525], [8.01, 2.011, -8.524], [4.017, 8.032, -7.098], [4.017, 4.018, -7.098], [0.002, 8.033, -7.098], [8.031, 4.019, -7.098], [6.024, -0.0, -5.672], [6.024, 4.015, -5.672], [2.01, 0.001, -5.673], [2.01, 4.014, -5.673], [6.022, 6.022, -4.256], [6.022, 2.007, -4.256], [2.007, 6.022, -4.256], [2.007, 2.007, -4.256], [0.0, 6.022, -2.844], [0.0, 2.007, -2.844], [4.015, 6.022, -2.844], [4.015, 2.007, -2.844], [0.0, 0.0, -1.422], [0.0, 4.015, -1.422], [4.015, 0.0, -1.422], [4.015, 4.015, -1.422], [6.022, 0.0, 0.0], [6.022, 4.015, 0.0], [2.007, 0.0, 0.0], [2.007, 4.015, 0.0], [6.022, 6.022, 1.411], [6.022, 2.007, 1.411], [2.007, 6.022, 1.411], [2.007, 2.007, 1.411], [0.0, 6.022, 2.822], [0.0, 2.007, 2.822], [4.015, 6.022, 2.822], [4.015, 2.007, 2.822], [0.0, 0.0, 4.245], [0.0, 4.015, 4.245], [4.015, 0.0, 4.245], [4.015, 4.015, 4.245], [6.022, -0.003, 5.672], [6.022, 4.011, 5.672], [2.008, -0.003, 5.672], [2.008, 4.011, 5.672], [6.021, 6.018, 7.089], [6.021, 2.004, 7.089], [2.006, 2.004, 7.089], [2.006, 6.018, 7.089], [4.013, 6.014, 8.498], [8.028, 6.014, 8.498], [8.028, 1.999, 8.498], [4.013, 1.999, 8.498], [4.013, 4.006, 9.924], [8.027, 4.006, 9.924], [4.013, 8.02, 9.924], [8.027, 8.02, 9.924], [6.02, 4.003, 11.352], [2.005, 4.002, 11.352], [6.02, 8.017, 11.352], [2.005, 8.017, 11.352], [6.024, 6.008, 12.627], [2.009, 6.008, 12.627], [6.024, 1.993, 12.627], [2.009, 1.993, 12.627], [4.017, 6.007, 13.898], [4.017, 1.992, 13.898], [0.003, 6.007, 13.898], [0.003, 1.992, 13.898], [2.013, 4.0, 13.958], [6.028, 4.0, 13.958], [6.028, 8.015, 13.958], [2.013, 8.015, 13.958], [2.014, 1.993, 15.395], [6.027, 6.009, 15.395], [6.028, 1.994, 15.395], [2.013, 6.008, 15.395], [4.02, 4.002, 15.497], [4.02, 8.016, 15.494], [0.006, 4.001, 15.494], [0.006, 8.016, 15.497], [4.021, 1.998, 16.899], [2.011, 8.017, 16.909], [4.021, 6.007, 16.899], [2.017, 4.002, 16.909], [0.007, 1.992, 16.899], [6.031, 8.017, 16.909], [0.007, 6.012, 16.899], [6.026, 4.003, 16.909], [2.015, 1.996, 18.382], [0.007, 8.018, 18.394], [2.015, 6.011, 18.381], [0.008, 4.004, 18.364], [6.03, 1.996, 18.381], [4.022, 8.018, 18.364], [6.03, 6.011, 18.381], [4.023, 4.004, 18.394], [4.023, 1.982, 19.841], [2.03, 8.019, 19.855], [4.023, 6.027, 19.841], [2.0, 4.005, 19.855], [0.007, 2.012, 19.841], [6.014, 8.019, 19.855], [0.008, 5.997, 19.841], [6.046, 4.005, 19.855]]}, "structure_relaxed_in_r2scan": {"lattice_angstrom": [[8.029, 0.0, 0.0], [0.0, 8.029, 0.0], [2.013, 1.998, 36.821]], "species": ["Ni", "Ni", "Ni", "Ni", "Ni", "Ni", "Ni", "Ni", "Ga", "Ga", "Ga", "Ga", "Ga", "Ga", "Ga", "Ga", "Ni", "Ni", "Ni", "Ni", "Ni", "Ni", "As", "As", "As", "As", "Al", "Al", "Al", "Al", "As", "As", "As", "As", "Ga", "Ga", "Ga", "Ga", "As", "As", "As", "As", "Al", "Al", "Al", "Al", "As", "As", "As", "As", "Ga", "Ga", "Ga", "Ga", "As", "As", "As", "As", "Al", "Al", "Al", "Al", "As", "As", "As", "As", "Ga", "Ga", "Ga", "Ga", "As", "As", "As", "As", "Al", "Al", "Al", "Al", "As", "As", "As", "As", "Ga", "Ga", "Ga", "Ga", "As", "As", "As", "As", "Ni", "Ni", "Ni", "Ni", "Ga", "Ga", "Ga", "Ga", "Ga", "Ga", "Ga", "Ga", "Ni", "Ni", "Ni", "Ni", "Ni", "Ni", "Ni", "Ni", "Ga", "Ga", "Ga", "Ga", "Ga", "Ga", "Ga", "Ga", "Ni", "Ni", "Ni", "Ni", "Ni", "Ni", "Ni", "Ni", "Ga", "Ga", "Ga", "Ga", "Ga", "Ga", "Ga", "Ga"], "cartesian_positions_angstrom": [[2.01, 2.006, -15.539], [6.022, 6.021, -15.539], [2.008, 6.02, -15.468], [6.024, 2.006, -15.468], [0.001, 8.027, -15.486], [0.002, 4.013, -15.486], [4.016, -0.002, -15.487], [4.016, 4.013, -15.487], [2.009, 0.049, -14.052], [6.023, 4.064, -14.052], [6.023, 7.977, -14.052], [2.009, 3.963, -14.052], [0.072, 2.006, -13.937], [7.961, 6.02, -13.937], [3.948, 2.006, -13.937], [4.084, 6.02, -13.936], [6.025, 2.006, -12.672], [4.016, 8.028, -12.652], [0.001, 4.013, -12.653], [4.016, 4.013, -12.653], [0.002, 8.028, -12.653], [2.007, 6.021, -12.671], [2.009, 3.947, -11.373], [2.009, 0.065, -11.373], [6.023, 7.962, -11.373], [6.024, 4.08, -11.373], [2.008, 6.021, -10.003], [6.022, 2.007, -10.003], [2.007, 2.007, -9.887], [6.022, 6.021, -9.887], [3.99, 6.022, -8.534], [4.039, 2.007, -8.534], [0.025, 6.022, -8.534], [8.005, 2.007, -8.534], [4.015, 8.03, -7.105], [4.015, 4.015, -7.105], [0.001, 8.029, -7.105], [8.03, 4.015, -7.105], [6.022, -0.002, -5.681], [6.022, 4.017, -5.681], [2.008, 0.003, -5.681], [2.008, 4.012, -5.681], [6.022, 6.022, -4.256], [6.022, 2.007, -4.256], [2.007, 6.022, -4.256], [2.007, 2.007, -4.256], [0.0, 6.022, -2.844], [0.0, 2.007, -2.844], [4.015, 6.022, -2.844], [4.015, 2.007, -2.844], [0.0, 0.0, -1.422], [0.0, 4.015, -1.422], [4.015, 0.0, -1.422], [4.015, 4.015, -1.422], [6.022, 0.0, 0.0], [6.022, 4.015, 0.0], [2.007, 0.0, 0.0], [2.007, 4.015, 0.0], [6.022, 6.022, 1.411], [6.022, 2.007, 1.411], [2.007, 6.022, 1.411], [2.007, 2.007, 1.411], [0.0, 6.022, 2.822], [0.0, 2.007, 2.822], [4.015, 6.022, 2.822], [4.015, 2.007, 2.822], [0.0, 0.0, 4.245], [0.0, 4.015, 4.245], [4.015, 0.0, 4.245], [4.015, 4.015, 4.245], [6.022, -0.003, 5.671], [6.022, 4.011, 5.671], [2.007, -0.003, 5.671], [2.007, 4.011, 5.671], [6.023, 6.018, 7.1], [6.023, 2.003, 7.1], [2.008, 2.003, 7.099], [2.008, 6.018, 7.1], [4.016, 6.015, 8.52], [8.03, 6.016, 8.52], [8.03, 2.001, 8.52], [4.016, 2.001, 8.52], [4.017, 4.008, 9.955], [8.031, 4.008, 9.954], [4.017, 8.022, 9.954], [8.031, 8.022, 9.955], [6.025, 4.004, 11.363], [2.01, 4.004, 11.363], [6.024, 8.019, 11.363], [2.01, 8.019, 11.363], [6.027, 6.012, 12.601], [2.012, 6.011, 12.601], [6.027, 1.997, 12.601], [2.012, 1.997, 12.601], [4.02, 6.012, 13.855], [4.02, 1.995, 13.855], [0.005, 6.01, 13.855], [0.005, 1.997, 13.855], [2.01, 4.004, 13.954], [6.031, 4.004, 13.954], [6.024, 8.018, 13.954], [2.017, 8.018, 13.954], [2.013, 1.996, 15.415], [6.027, 6.011, 15.415], [6.027, 1.996, 15.415], [2.013, 6.01, 15.415], [4.021, 4.003, 15.44], [4.021, 8.018, 15.45], [0.006, 4.003, 15.45], [0.006, 8.018, 15.44], [4.021, 2.001, 16.877], [2.009, 8.018, 16.892], [4.021, 6.006, 16.877], [2.019, 4.003, 16.892], [0.006, 1.991, 16.877], [6.033, 8.018, 16.892], [0.006, 6.015, 16.877], [6.024, 4.004, 16.892], [2.014, 1.996, 18.367], [0.007, 8.018, 18.392], [2.014, 6.011, 18.367], [0.007, 4.003, 18.344], [6.029, 1.996, 18.367], [4.021, 8.018, 18.344], [6.029, 6.011, 18.367], [4.022, 4.003, 18.393], [4.021, 1.982, 19.85], [2.031, 8.018, 19.865], [4.022, 6.025, 19.85], [1.998, 4.004, 19.865], [0.007, 2.011, 19.85], [6.011, 8.018, 19.865], [0.007, 5.996, 19.85], [6.047, 4.004, 19.865]]}}, {"contact_face": "(100)", "contact_strains_percent": [-1.4, -1.4], "area_angstrom2": 80.6, "formula": "Al21As45Ga60Ni39", "electron_barrier_eV": 1.0, "hole_barrier_eV": 0.74, "interface_energy_J_per_m2": 1.17, "rough_electron_barriers_at_the_semiconductors_upper_and_lower_faces_from_the_field_in_its_middle_eV": [0.85, 1.14], "k_mesh": [4, 4, 1], "largest_force_eV_per_angstrom": 0.076, "relaxation_settled": true, "thickest_mixed_layer_angstrom": 0.0, "contact_atoms": 79, "contact_atoms_over_3.6_angstrom_from_the_semiconductors": 51, "structure_from_the_learned_potential": {"lattice_angstrom": [[4.015, 8.029, 0.0], [-8.029, 4.015, 0.0], [0.075, -3.994, 36.822]], "species": ["Ni", "Ni", "Ni", "Ni", "Ni", "Ni", "Ni", "Ni", "Ni", "Ni", "Ga", "Ga", "Ga", "Ga", "Ga", "Ga", "Ga", "Ga", "Ga", "Ga", "Ni", "Ni", "Ni", "Ni", "As", "As", "As", "As", "As", "Al", "Al", "Al", "Al", "Al", "As", "As", "As", "As", "As", "Ga", "Ga", "Ga", "Ga", "Ga", "As", "As", "As", "As", "As", "Al", "Al", "Al", "Al", "Al", "As", "As", "As", "As", "As", "Ga", "Ga", "Ga", "Ga", "Ga", "As", "As", "As", "As", "As", "Al", "Al", "Al", "Al", "Al", "As", "As", "As", "As", "As", "Ga", "Ga", "Ga", "Ga", "Ga", "As", "As", "As", "As", "As", "Al", "Al", "Al", "Al", "Al", "As", "As", "As", "As", "As", "Ga", "Ga", "Ga", "Ga", "Ga", "As", "As", "As", "As", "As", "Al", "Ga", "Ni", "Ni", "Ni", "Ni", "Ni", "Ga", "Ga", "Ga", "Ga", "Ga", "Ga", "Ga", "Ga", "Ga", "Ni", "Ni", "Ni", "Ni", "Ni", "Ni", "Ni", "Ni", "Ni", "Ni", "Ga", "Ga", "Ga", "Ga", "Ga", "Ga", "Ga", "Ga", "Ga", "Ga", "Ni", "Ni", "Ni", "Ni", "Ni", "Ni", "Ni", "Ni", "Ni", "Ni", "Ga", "Ga", "Ga", "Ga", "Ga", "Ga", "Ga", "Ga", "Ga", "Ga"], "cartesian_positions_angstrom": [[0.61, 7.91, -15.264], [-2.175, 8.329, -15.268], [3.432, 7.555, -15.218], [-4.973, 8.634, -15.207], [0.226, 5.044, -15.149], [-5.744, 3.065, -15.095], [-5.42, 5.799, -15.07], [-2.556, 5.523, -15.067], [-0.186, 2.334, -15.024], [-3.085, 2.64, -14.918], [1.819, 6.297, -13.811], [-3.81, 7.086, -13.729], [-3.356, 9.893, -13.734], [-0.846, 6.774, -13.692], [-7.036, 4.67, -13.675], [-1.434, 3.884, -13.65], [1.449, 3.454, -13.653], [-1.813, 1.05, -13.636], [-0.643, 9.472, -13.518], [-4.279, 4.319, -13.314], [-5.003, 8.85, -12.377], [3.396, 7.386, -12.358], [-2.414, 5.733, -12.295], [-0.957, 8.069, -11.612], [-6.338, 3.993, -11.355], [1.383, 8.301, -11.293], [-3.195, 7.797, -11.29], [-1.266, 3.964, -11.178], [1.285, 3.842, -11.132], [2.251, 6.12, -10.289], [-1.862, 9.878, -10.148], [-1.936, 6.068, -9.883], [-6.13, 5.874, -9.8], [-1.98, 2.03, -9.757], [-3.919, 10.015, -8.647], [0.166, 6.119, -8.618], [-4.012, 5.973, -8.518], [-4.048, 2.101, -8.495], [-0.018, 1.958, -8.343], [-4.018, 8.046, -7.158], [0.005, 8.056, -7.119], [0.02, 4.11, -7.109], [-4.03, 11.931, -7.068], [-4.043, 4.044, -7.019], [-6.049, 4.005, -5.635], [2.029, 4.026, -5.684], [1.992, 8.015, -5.662], [-1.992, 4.029, -5.668], [-2.015, 8.032, -5.698], [-2.007, 10.037, -4.256], [-6.022, 6.022, -4.256], [2.007, 6.022, -4.256], [-2.007, 2.007, -4.256], [-2.007, 6.022, -4.256], [0.0, 10.037, -2.844], [-4.015, 6.022, -2.844], [-4.015, 10.037, -2.844], [0.0, 2.007, -2.844], [0.0, 6.022, -2.844], [-4.015, 4.015, -1.422], [-4.015, 8.029, -1.422], [0.0, 0.0, -1.422], [0.0, 4.015, -1.422], [0.0, 8.029, -1.422], [-6.022, 4.015, 0.0], [2.007, 4.015, 0.0], [2.007, 8.029, 0.0], [-2.007, 4.015, 0.0], [-2.007, 8.029, 0.0], [-2.007, 10.037, 1.411], [-6.022, 6.022, 1.411], [2.007, 6.022, 1.411], [-2.007, 2.007, 1.411], [-2.007, 6.022, 1.411], [0.0, 10.037, 2.822], [-4.015, 6.022, 2.822], [-4.015, 10.037, 2.822], [0.0, 2.007, 2.822], [0.0, 6.022, 2.822], [-4.015, 4.015, 4.245], [-4.015, 8.029, 4.245], [0.0, 0.0, 4.245], [0.0, 4.015, 4.245], [0.0, 8.029, 4.245], [-6.015, 4.012, 5.664], [2.006, 4.005, 5.684], [2.006, 8.022, 5.672], [-2.001, 4.026, 5.688], [-2.017, 8.017, 5.675], [-2.031, 10.033, 7.056], [-1.972, 2.002, 7.068], [-5.995, 6.003, 7.086], [1.995, 6.019, 7.085], [-2.041, 6.032, 7.116], [-4.013, 2.034, 8.417], [0.042, 1.883, 8.507], [-4.027, 10.061, 8.498], [-0.019, 6.029, 8.513], [-4.04, 6.058, 8.59], [0.071, 3.914, 9.811], [0.055, 8.12, 9.878], [-4.055, 3.984, 9.905], [-4.042, 8.123, 9.982], [-4.023, 11.965, 10.057], [-2.009, 3.628, 11.222], [-1.952, 8.204, 11.323], [1.927, 4.296, 11.42], [-5.984, 3.788, 11.474], [1.967, 8.045, 11.481], [-0.776, 5.801, 11.812], [-6.031, 6.088, 12.488], [1.396, 6.166, 12.844], [-2.226, 1.913, 12.88], [-1.536, 9.927, 12.974], [-2.072, 4.411, 13.375], [-1.841, 7.155, 13.372], [2.768, 7.955, 14.113], [0.054, 8.382, 14.133], [-0.465, 2.69, 14.276], [-3.798, 3.099, 14.292], [-6.463, 3.738, 14.345], [-3.706, 5.998, 14.361], [-0.347, 5.519, 14.453], [-3.12, 8.751, 14.435], [-5.703, 8.652, 14.479], [-6.086, 6.261, 14.721], [1.253, 6.747, 15.66], [-2.413, 1.508, 15.637], [-4.176, 10.422, 15.696], [-1.367, 9.918, 15.744], [-2.104, 4.331, 15.889], [-1.68, 7.157, 15.861], [0.224, 0.991, 15.938], [-4.824, 4.556, 16.003], [0.611, 3.916, 16.06], [-6.06, 6.313, 17.207], [-6.537, 3.434, 17.317], [-2.988, 8.734, 17.227], [-3.34, 5.995, 17.249], [-0.953, 2.639, 17.331], [2.669, 7.903, 17.308], [2.35, 5.121, 17.263], [-3.666, 2.981, 17.284], [-0.029, 8.34, 17.17], [-0.483, 5.576, 17.31], [0.302, 1.045, 18.769], [-4.132, 10.319, 18.812], [-4.523, 7.563, 18.793], [-4.897, 4.684, 18.729], [-2.545, 1.431, 18.824], [1.102, 6.765, 18.78], [0.729, 3.902, 18.74], [-1.288, 9.855, 18.754], [-1.678, 7.174, 18.675], [-2.133, 4.313, 18.721], [-6.109, 6.282, 20.177], [-6.507, 3.455, 20.209], [-2.887, 8.718, 20.22], [-3.3, 5.943, 20.179], [-0.909, 2.679, 20.186], [2.68, 7.901, 20.279], [2.284, 5.172, 20.242], [-3.718, 3.056, 20.203], [-0.088, 8.296, 20.304], [-0.501, 5.543, 20.178]]}, "structure_relaxed_in_r2scan": {"lattice_angstrom": [[4.015, 8.029, 0.0], [-8.029, 4.015, 0.0], [0.077, -3.996, 36.852]], "species": ["Ni", "Ni", "Ni", "Ni", "Ni", "Ni", "Ni", "Ni", "Ni", "Ni", "Ga", "Ga", "Ga", "Ga", "Ga", "Ga", "Ga", "Ga", "Ga", "Ga", "Ni", "Ni", "Ni", "Ni", "As", "As", "As", "As", "As", "Al", "Al", "Al", "Al", "Al", "As", "As", "As", "As", "As", "Ga", "Ga", "Ga", "Ga", "Ga", "As", "As", "As", "As", "As", "Al", "Al", "Al", "Al", "Al", "As", "As", "As", "As", "As", "Ga", "Ga", "Ga", "Ga", "Ga", "As", "As", "As", "As", "As", "Al", "Al", "Al", "Al", "Al", "As", "As", "As", "As", "As", "Ga", "Ga", "Ga", "Ga", "Ga", "As", "As", "As", "As", "As", "Al", "Al", "Al", "Al", "Al", "As", "As", "As", "As", "As", "Ga", "Ga", "Ga", "Ga", "Ga", "As", "As", "As", "As", "As", "Al", "Ga", "Ni", "Ni", "Ni", "Ni", "Ni", "Ga", "Ga", "Ga", "Ga", "Ga", "Ga", "Ga", "Ga", "Ga", "Ni", "Ni", "Ni", "Ni", "Ni", "Ni", "Ni", "Ni", "Ni", "Ni", "Ga", "Ga", "Ga", "Ga", "Ga", "Ga", "Ga", "Ga", "Ga", "Ga", "Ni", "Ni", "Ni", "Ni", "Ni", "Ni", "Ni", "Ni", "Ni", "Ni", "Ga", "Ga", "Ga", "Ga", "Ga", "Ga", "Ga", "Ga", "Ga", "Ga"], "cartesian_positions_angstrom": [[0.588, 7.902, -15.279], [-2.185, 8.334, -15.308], [3.427, 7.596, -15.223], [-4.946, 8.61, -15.202], [0.225, 5.038, -15.153], [-5.72, 3.066, -15.052], [-5.431, 5.78, -15.059], [-2.561, 5.529, -15.099], [-0.227, 2.346, -15.053], [-3.074, 2.658, -14.909], [1.832, 6.294, -13.822], [-3.829, 7.062, -13.72], [-3.356, 9.913, -13.75], [-0.855, 6.771, -13.708], [-7.054, 4.709, -13.667], [-1.431, 3.892, -13.638], [1.443, 3.455, -13.65], [-1.838, 1.058, -13.619], [-0.643, 9.45, -13.553], [-4.291, 4.331, -13.278], [-4.965, 8.859, -12.383], [3.41, 7.419, -12.372], [-2.422, 5.73, -12.304], [-0.948, 8.072, -11.629], [-6.27, 4.003, -11.361], [1.389, 8.282, -11.271], [-3.164, 7.811, -11.272], [-1.271, 3.945, -11.163], [1.275, 3.852, -11.139], [2.21, 6.099, -10.275], [-1.867, 9.886, -10.148], [-1.953, 6.029, -9.892], [-6.118, 5.886, -9.809], [-1.979, 2.017, -9.748], [-3.93, 10.016, -8.644], [0.152, 6.101, -8.603], [-4.011, 5.976, -8.506], [-4.05, 2.095, -8.479], [-0.012, 1.951, -8.337], [-4.014, 8.049, -7.151], [0.011, 8.05, -7.116], [0.016, 4.099, -7.104], [-4.028, 11.929, -7.064], [-4.048, 4.04, -7.016], [-6.052, 4.006, -5.631], [2.027, 4.024, -5.683], [1.993, 8.017, -5.658], [-1.996, 4.026, -5.666], [-2.01, 8.031, -5.695], [-2.007, 10.037, -4.256], [-6.022, 6.022, -4.256], [2.007, 6.022, -4.256], [-2.007, 2.007, -4.256], [-2.007, 6.022, -4.256], [0.0, 10.037, -2.844], [-4.015, 6.022, -2.844], [-4.015, 10.037, -2.844], [0.0, 2.007, -2.844], [0.0, 6.022, -2.844], [-4.015, 4.015, -1.422], [-4.015, 8.029, -1.422], [0.0, 0.0, -1.422], [0.0, 4.015, -1.422], [0.0, 8.029, -1.422], [-6.022, 4.015, 0.0], [2.007, 4.015, 0.0], [2.007, 8.029, 0.0], [-2.007, 4.015, 0.0], [-2.007, 8.029, 0.0], [-2.007, 10.037, 1.411], [-6.022, 6.022, 1.411], [2.007, 6.022, 1.411], [-2.007, 2.007, 1.411], [-2.007, 6.022, 1.411], [0.0, 10.037, 2.822], [-4.015, 6.022, 2.822], [-4.015, 10.037, 2.822], [0.0, 2.007, 2.822], [0.0, 6.022, 2.822], [-4.015, 4.015, 4.245], [-4.015, 8.029, 4.245], [0.0, 0.0, 4.245], [0.0, 4.015, 4.245], [0.0, 8.029, 4.245], [-6.016, 4.015, 5.657], [2.007, 4.004, 5.677], [2.008, 8.028, 5.663], [-2.003, 4.029, 5.68], [-2.019, 8.018, 5.668], [-2.03, 10.035, 7.057], [-1.977, 2.008, 7.071], [-5.995, 6.003, 7.09], [2.004, 6.021, 7.077], [-2.039, 6.033, 7.116], [-4.016, 2.038, 8.419], [0.038, 1.89, 8.504], [-4.025, 10.063, 8.494], [-0.009, 6.039, 8.492], [-4.038, 6.055, 8.587], [0.072, 3.931, 9.808], [0.056, 8.121, 9.883], [-4.047, 3.982, 9.923], [-4.034, 8.12, 9.98], [-4.031, 11.969, 10.061], [-1.994, 3.627, 11.221], [-1.946, 8.209, 11.317], [1.934, 4.295, 11.409], [-5.992, 3.81, 11.471], [1.959, 8.044, 11.479], [-0.756, 5.79, 11.823], [-6.045, 6.093, 12.48], [1.444, 6.164, 12.837], [-2.212, 1.923, 12.87], [-1.544, 9.933, 12.928], [-2.067, 4.406, 13.387], [-1.84, 7.136, 13.358], [2.764, 7.98, 14.101], [0.049, 8.393, 14.122], [-0.442, 2.693, 14.258], [-3.82, 3.106, 14.265], [-6.473, 3.73, 14.334], [-3.701, 6.002, 14.355], [-0.332, 5.511, 14.45], [-3.122, 8.738, 14.409], [-5.69, 8.63, 14.478], [-6.075, 6.25, 14.722], [1.255, 6.75, 15.636], [-2.399, 1.547, 15.604], [-4.191, 10.424, 15.634], [-1.39, 9.914, 15.72], [-2.091, 4.305, 15.902], [-1.662, 7.158, 15.839], [0.228, 0.973, 15.926], [-4.822, 4.553, 15.986], [0.618, 3.913, 16.053], [-6.076, 6.302, 17.233], [-6.543, 3.423, 17.319], [-2.997, 8.748, 17.21], [-3.346, 6.001, 17.228], [-0.939, 2.621, 17.339], [2.673, 7.903, 17.301], [2.359, 5.131, 17.265], [-3.684, 2.97, 17.278], [-0.026, 8.352, 17.156], [-0.474, 5.571, 17.3], [0.304, 1.016, 18.808], [-4.128, 10.314, 18.88], [-4.5, 7.57, 18.79], [-4.888, 4.694, 18.736], [-2.56, 1.434, 18.854], [1.092, 6.774, 18.768], [0.732, 3.915, 18.757], [-1.304, 9.843, 18.769], [-1.679, 7.166, 18.652], [-2.137, 4.322, 18.704], [-6.097, 6.282, 20.197], [-6.493, 3.454, 20.247], [-2.872, 8.701, 20.25], [-3.305, 5.958, 20.205], [-0.909, 2.681, 20.188], [2.662, 7.904, 20.295], [2.26, 5.166, 20.258], [-3.728, 3.051, 20.211], [-0.102, 8.287, 20.326], [-0.5, 5.557, 20.189]]}}, {"contact_face": "(110)", "contact_strains_percent": [4.6, -1.4], "area_angstrom2": 48.4, "formula": "Al12As24Ga43Ni28", "electron_barrier_eV": 1.05, "hole_barrier_eV": 0.69, "interface_energy_J_per_m2": 1.01, "k_mesh": [6, 4, 1], "largest_force_eV_per_angstrom": 0.04, "relaxation_settled": true, "thickest_mixed_layer_angstrom": 0.0, "contact_atoms": 56, "contact_atoms_over_3.6_angstrom_from_the_semiconductors": 40, "structure_from_the_learned_potential": {"lattice_angstrom": [[4.015, 4.015, 0.0], [-8.029, 4.015, 0.0], [0.974, -1.01, 39.078]], "species": ["Ga", "Ga", "Ga", "Ga", "Ni", "Ni", "Ni", "Ni", "Ni", "Ni", "Ni", "Ga", "Ga", "Ga", "Ga", "Ni", "Ga", "Ga", "Ga", "As", "As", "As", "Al", "Al", "Al", "As", "As", "As", "Ga", "Ga", "Ga", "As", "As", "As", "Al", "Al", "Al", "As", "As", "As", "Ga", "Ga", "Ga", "As", "As", "As", "Al", "Al", "Al", "As", "As", "As", "Ga", "Ga", "Ga", "As", "As", "As", "Al", "Al", "Al", "As", "As", "As", "Ga", "Ga", "Ga", "Ni", "Ga", "Ga", "Ga", "Ga", "Ni", "Ni", "Ni", "Ni", "Ni", "Ni", "Ni", "Ga", "Ga", "Ga", "Ga", "Ni", "Ga", "Ni", "Ga", "Ni", "Ga", "Ni", "Ga", "Ni", "Ga", "Ni", "Ga", "Ni", "Ga", "Ni", "Ga", "Ni", "Ga", "Ni", "Ga", "Ni", "Ga", "Ni", "Ga"], "cartesian_positions_angstrom": [[-8.004, 4.016, -17.022], [-5.998, 6.023, -16.954], [-0.964, 5.01, -16.762], [-2.996, 3.027, -16.76], [-0.476, 2.517, -16.948], [-3.492, 5.515, -16.948], [-5.48, 3.506, -16.883], [1.521, 4.526, -16.884], [-4.937, 7.069, -14.997], [-7.07, 4.98, -14.998], [-1.966, 4.02, -14.743], [-2.495, 6.496, -14.849], [-1.482, 1.544, -14.843], [0.576, 3.414, -14.838], [-4.548, 4.627, -14.835], [-3.999, 2.026, -14.644], [-8.019, 4.022, -12.922], [-0.057, 4.672, -12.658], [-3.955, 3.381, -12.65], [2.032, 4.055, -11.405], [-6.038, 3.985, -11.397], [-2.002, 4.02, -11.301], [-6.021, 6.031, -9.996], [-1.937, 1.993, -9.907], [-2.073, 6.046, -9.904], [0.003, 6.025, -8.566], [0.048, 2.008, -8.513], [-4.06, 6.028, -8.512], [0.006, 4.032, -7.104], [-4.017, 4.003, -7.103], [-4.012, 8.032, -7.082], [-6.015, 4.009, -5.667], [2.005, 4.02, -5.667], [-2.005, 4.014, -5.679], [-2.007, 6.022, -4.256], [2.007, 2.007, -4.256], [-2.007, 2.007, -4.256], [0.0, 6.022, -2.844], [-4.015, 6.022, -2.844], [0.0, 2.007, -2.844], [-4.015, 4.015, -1.422], [0.0, 0.0, -1.422], [0.0, 4.015, -1.422], [-6.022, 4.015, 0.0], [2.007, 4.015, 0.0], [-2.007, 4.015, 0.0], [-2.007, 6.022, 1.411], [2.007, 2.007, 1.411], [-2.007, 2.007, 1.411], [0.0, 6.022, 2.822], [-4.015, 6.022, 2.822], [0.0, 2.007, 2.822], [-4.015, 4.015, 4.245], [0.0, 0.0, 4.245], [0.0, 4.015, 4.245], [-6.022, 4.012, 5.699], [2.005, 4.054, 5.668], [-2.004, 3.969, 5.668], [-1.988, 5.961, 7.053], [1.988, 2.063, 7.053], [-2.006, 2.004, 7.145], [-4.016, 6.012, 8.451], [-0.036, 5.993, 8.547], [0.037, 2.019, 8.549], [-4.659, 4.06, 9.797], [-7.395, 3.947, 9.807], [-0.007, 4.007, 10.065], [-6.019, 4.012, 11.786], [-0.613, 0.56, 11.988], [-3.416, 3.464, 11.984], [-1.546, 5.519, 11.993], [1.53, 2.515, 11.992], [-4.024, 6.042, 11.9], [0.952, 4.956, 12.142], [-0.971, 3.076, 12.143], [0.495, 1.503, 14.039], [-4.536, 2.529, 14.034], [-2.527, 4.519, 14.096], [2.505, 3.519, 14.099], [-3.031, 7.046, 13.911], [-5.018, 5.012, 13.909], [-2.02, 2.012, 14.101], [-0.011, 4.02, 14.168], [-4.024, 6.028, 15.961], [-3.532, 3.512, 16.085], [1.013, 5.023, 16.186], [1.491, 2.505, 16.083], [-6.032, 4.017, 15.962], [-1.51, 5.531, 16.079], [-1.034, 3.015, 16.186], [-0.5, 0.511, 16.086], [2.5, 3.516, 18.113], [-5.027, 5.021, 18.015], [-4.531, 2.508, 18.113], [-0.008, 4.017, 18.201], [0.491, 1.511, 18.118], [-3.021, 7.029, 18.026], [-2.516, 4.523, 18.114], [-2.017, 2.01, 18.212], [0.994, 5.019, 20.267], [1.504, 2.52, 20.144], [-6.03, 4.035, 20.042], [-1.505, 5.525, 20.147], [-1.01, 3.012, 20.267], [-0.518, 0.496, 20.146], [-4.023, 6.002, 20.04], [-3.525, 3.502, 20.141]]}, "structure_relaxed_in_r2scan": {"lattice_angstrom": [[4.015, 4.015, 0.0], [-8.029, 4.015, 0.0], [0.997, -1.028, 39.059]], "species": ["Ga", "Ga", "Ga", "Ga", "Ni", "Ni", "Ni", "Ni", "Ni", "Ni", "Ni", "Ga", "Ga", "Ga", "Ga", "Ni", "Ga", "Ga", "Ga", "As", "As", "As", "Al", "Al", "Al", "As", "As", "As", "Ga", "Ga", "Ga", "As", "As", "As", "Al", "Al", "Al", "As", "As", "As", "Ga", "Ga", "Ga", "As", "As", "As", "Al", "Al", "Al", "As", "As", "As", "Ga", "Ga", "Ga", "As", "As", "As", "Al", "Al", "Al", "As", "As", "As", "Ga", "Ga", "Ga", "Ni", "Ga", "Ga", "Ga", "Ga", "Ni", "Ni", "Ni", "Ni", "Ni", "Ni", "Ni", "Ga", "Ga", "Ga", "Ga", "Ni", "Ga", "Ni", "Ga", "Ni", "Ga", "Ni", "Ga", "Ni", "Ga", "Ni", "Ga", "Ni", "Ga", "Ni", "Ga", "Ni", "Ga", "Ni", "Ga", "Ni", "Ga", "Ni", "Ga"], "cartesian_positions_angstrom": [[-8.009, 4.024, -17.021], [-6.003, 6.028, -16.946], [-0.966, 5.005, -16.733], [-3.009, 3.037, -16.73], [-0.465, 2.498, -16.958], [-3.504, 5.528, -16.965], [-5.484, 3.517, -16.835], [1.508, 4.535, -16.854], [-4.925, 7.087, -14.999], [-7.08, 4.97, -14.996], [-1.982, 4.026, -14.728], [-2.488, 6.479, -14.845], [-1.489, 1.564, -14.842], [0.577, 3.391, -14.821], [-4.547, 4.654, -14.813], [-3.994, 2.007, -14.632], [-8.015, 4.025, -12.916], [-0.077, 4.659, -12.654], [-3.923, 3.384, -12.655], [2.029, 4.039, -11.407], [-6.027, 3.989, -11.4], [-1.998, 4.014, -11.271], [-6.016, 6.024, -9.988], [-1.936, 1.98, -9.904], [-2.068, 6.048, -9.902], [0.005, 6.022, -8.55], [0.05, 2.003, -8.501], [-4.054, 6.027, -8.5], [0.006, 4.029, -7.103], [-4.015, 4.001, -7.103], [-4.011, 8.03, -7.08], [-6.016, 4.008, -5.668], [2.006, 4.021, -5.668], [-2.005, 4.015, -5.68], [-2.007, 6.022, -4.256], [2.007, 2.007, -4.256], [-2.007, 2.007, -4.256], [0.0, 6.022, -2.844], [-4.015, 6.022, -2.844], [0.0, 2.007, -2.844], [-4.015, 4.015, -1.422], [0.0, 0.0, -1.422], [0.0, 4.015, -1.422], [-6.022, 4.015, 0.0], [2.007, 4.015, 0.0], [-2.007, 4.015, 0.0], [-2.007, 6.022, 1.411], [2.007, 2.007, 1.411], [-2.007, 2.007, 1.411], [0.0, 6.022, 2.822], [-4.015, 6.022, 2.822], [0.0, 2.007, 2.822], [-4.015, 4.015, 4.245], [0.0, 0.0, 4.245], [0.0, 4.015, 4.245], [-6.023, 4.013, 5.687], [2.003, 4.055, 5.659], [-2.005, 3.97, 5.657], [-1.987, 5.962, 7.052], [1.979, 2.063, 7.055], [-2.01, 2.006, 7.145], [-4.019, 6.018, 8.428], [-0.034, 6.003, 8.553], [0.024, 2.019, 8.559], [-4.652, 4.09, 9.807], [-7.392, 3.928, 9.806], [0.003, 4.015, 10.068], [-6.03, 4.017, 11.785], [-0.637, 0.56, 11.975], [-3.389, 3.469, 11.968], [-1.562, 5.524, 12.004], [1.552, 2.51, 12.004], [-4.016, 6.039, 11.897], [0.943, 4.947, 12.149], [-0.953, 3.088, 12.15], [0.494, 1.506, 14.009], [-4.52, 2.525, 13.997], [-2.519, 4.512, 14.117], [2.491, 3.53, 14.117], [-3.033, 7.052, 13.893], [-5.01, 5.004, 13.888], [-2.017, 2.011, 14.098], [-0.009, 4.024, 14.175], [-4.028, 6.034, 15.941], [-3.536, 3.5, 16.084], [1.035, 5.008, 16.195], [1.486, 2.493, 16.077], [-6.019, 4.006, 15.939], [-1.496, 5.534, 16.071], [-1.043, 3.019, 16.198], [-0.487, 0.52, 16.081], [2.521, 3.5, 18.1], [-5.025, 5.017, 18.0], [-4.529, 2.504, 18.114], [-0.005, 4.021, 18.199], [0.477, 1.531, 18.121], [-3.016, 7.028, 18.014], [-2.511, 4.52, 18.103], [-2.018, 2.007, 18.219], [0.989, 5.025, 20.275], [1.52, 2.526, 20.137], [-6.049, 4.059, 20.014], [-1.496, 5.535, 20.145], [-0.994, 3.002, 20.275], [-0.525, 0.485, 20.14], [-4.001, 5.979, 20.023], [-3.528, 3.493, 20.131]]}}], "notes_on_the_results": {"notes": ["the search could add or remove atoms at the chemical potentials given, as if from a reservoir, and the interface energy includes what that gained; had the two crystals been their only source, with pure elements left over or the alloy's proportions shifted, the same cells would give 1.19 J/m², or less if those elements reacted in turn", "along (001) this ordered alloy is a stack of pure planes, and the search tried only three of each face's four endings, so which parent compound's layer meets the contact, and a surplus of up to a plane, may come from that limit or from only a slight preference"]}, "run_times": ["structure search with the learned potential PET-MAD, 4 runs (107 to 170 atoms): 473 to 863 s each on 16 vCPUs (AMD EPYC).", "r²SCAN relaxation in our DFT code, 3 runs (107 to 165 atoms): 151 to 311 s each on 16 vCPUs (AMD EPYC, Intel Xeon).", "r²SCAN single point in our DFT code (134 atoms): 1,219 s on 16 vCPUs (Intel Xeon).", "r²SCAN single point in our DFT code (165 atoms): 354 s on 60 vCPUs (Intel Xeon).", "r²SCAN single point in our DFT code (107 atoms): 299 s on 16 vCPUs (AMD EPYC)."]}